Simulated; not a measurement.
{"formula": "Ag2HgF4", "space_group": "Imma", "property": "refractive index and optical absorption", "method": {"name": "r²SCAN by independent particles, moved to HSE06's gap, without excitons, local fields, phonons or spin–orbit coupling", "program": "dft", "known_error": "In our tests on 54 crystals with direct gaps over 1.2 eV, it missed the refractive index measured below the gap by 3% on average, while Abbe numbers were about a quarter too high, and absorption near the edge was often only half the measured."}, "notes": ["The onsets share the error of HSE06's gap. In our tests on 80 compounds of Cu or Ag, HSE06 missed the measured gap by 0.35 eV on average, and was usually too narrow.", "The remaining notes are on the crystal's structure and ground state.", "r²SCAN puts Cu's and Ag's filled d levels too high, so such a compound's gap is typically 1 to 2 eV too narrow, and can close."], "caution": "Some of these results are doubtful; see the notes after them.", "structure": {"cell": {"a": 6.017, "b": 7.235, "c": 10.685}, "sites": [["Ag", "4c", 0.25, 0.25, 0.25], ["Ag", "4e", 0, 0.25, 0.6454], ["Hg", "4a", 0, 0, 0], ["F", "8h", 0, -0.0166, 0.2066], ["F", "8i", 0.2508, 0.25, 0.0244]], "relaxed_in": "r²SCAN", "starting_structure": "a calculated one from the Alexandria database"}, "values": {"refractive_index_at_long_wavelengths": 1.78, "electronic_permittivity": 3.16, "refractive_index_at_589_nm": 1.89, "refractive_index_at_589_nm_by_polarisation": {"along a": 1.83, "along b": 1.91, "along c": 1.94}, "birefringence_at_long_wavelengths": 0.075, "birefringence_at_589_nm": 0.112, "abbe_number": null, "onset_of_direct_absorption_at_1_per_μm_eV": 2.29, "onset_above_band_gap_eV": 0.48, "onset_of_direct_absorption_at_10_per_μm_eV": 4.93, "direct_absorption_at_589_nm_per_μm": 0.09, "efficiency_of_an_ideal_solar_cell_0.5_μm_thick_by_direct_absorption_percent": 13.6}, "ground_state": {"method": "r²SCAN", "program": "dft", "energy_above_hull_meV_per_atom": 68, "magnetic_order": "none"}, "notes_on_the_results": {"notes": ["Every transition is moved up by 1.43 eV, which makes the least direct gap 1.83 eV, as in HSE06. That is also its band gap, to within 0.02 eV.", "The transition across r²SCAN's least direct gap, at Γ, is forbidden or nearly so: its Kane energy 2|p|²/m is under 0.01 eV. No transition at that point up to 3.0 eV higher has a mean Kane energy of 1 eV.", "Direct absorption that is under 1 per μm, but can still matter in a thick piece, begins at the least direct gap of 1.83 eV.", "The polarisations' onsets lie close together: their spread, from where one reaches 1 per μm to where all do, is 0.02 eV.", "Up to 9 eV, the mean ε₂, smoothed by 0.1 eV, has peaks of 0.91 at 3.7 eV and 1.9 at 7.1 eV.", "Light of 589 nm lies above the direct gap, so the index there is the real part of a complex one, which we haven't tested and which can change fast with the wavelength. The mean index rises by 0.0670 from 656 to 486 nm, for an Abbe number of 13.3, which doesn't count, since the crystal absorbs at or near those wavelengths.", "Sunlight (AM1.5G) offers 19.4 mA/cm² above the band gap of 1.81 eV, of which a film 500 nm thick on a mirror, with no reflection at its front, absorbs 9.9. With only the radiative loss of a perfect absorber with that gap, a film's efficiency would be 13.6%. That is as uncertain as the absorption near the edge.", "The shift exceeds the gap that it corrects, so the strength of the absorption near the edge is uncertain. If p, d or f levels of Hg form a band edge, spin–orbit coupling mixes them, which can brighten a weak or forbidden transition, though not one that parity forbids.", "Spin–orbit coupling, which is left out, narrows the least direct gap by 0.05 eV, and may move the onsets by as much."]}, "run_times": {"this_property": ["HSE06 single point with band energies (14 atoms, 75 k-points, bands at 6 k-points): 41 s on 16 vCPUs (Intel Xeon).", "r²SCAN single point with independent-particle optics (14 atoms, 144 k-points, 72-point k-mesh for the optics, 134 bands, k·p interpolation between the k-points): 83 s on 4 vCPUs (Intel Xeon).", "r²SCAN single point with independent-particle optics (14 atoms, 144 k-points, 1 k-point for the optics, 17 empty bands): 29 s on 4 vCPUs (Intel Xeon).", "Together these used 18 vCPU-minutes."]}}